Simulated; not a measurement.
{"material": "amorphous SiO₂/largely crystalline HfO₂ with an oxide layer of 50% In and 50% Ti", "family": "dipole layers between amorphous silica and largely crystalline hafnia", "design": {"dopant": "In", "codopant": "Ti", "share": 50}, "added_cations_1e14_per_cm2": {"In": 3.63, "Ti": 3.63}, "method": "Learned potentials made this structure. NEP89 quenched the two films, and PET-MAD relaxed them, and then, with every mass set to 25 u, melted the middle of the stack at 5000 K, held it at 3200 K for 4.5 ps, cooled it to 1400 K in 9 ps and then to 100 K, and relaxed it. r²SCAN at 500 eV (PAW, Γ point, dipole correction) then relaxed it for up to 12 steps, towards 0.12 eV/Å. Atoms tagged 0 stayed where the potentials put them, and those tagged 2 moved as one body. The undoped stacks' and crystalline oxides' values were calculated beforehand in the DFT code, with the same PAW files. A threshold shift is the vacuum step of a blank, which is the same stack with a layer of HfO₂, less this stack's.", "check_against_measurements": "This method missed its check: for six elements, differences between mean shifts were 0.32 V off, where 0.25 was allowed and predicting no change gives 0.44. That supports a large change's direction, and not its size. The other quantities are unchecked. No measured shift was compared for In. Measured with Ti alone, in other stacks: about +0.25 V for 1 nm of its oxide (Maeng et al., Applied Physics Letters 96, 082905, 2010).", "limits": "There is no silicon channel, gate metal or fixed charge, and the layer was put at the interface by hand. The potentials have no explicit long-range electrostatics. PET-MAD's energies favour large dipoles more than r²SCAN's do, so it probably exaggerates differences between layers. The slab's free faces can set its gap. The melt's height is fixed by an assumed volume for each oxide, which the added thickness mostly repeats.", "note": "This is one small glass. Its step scatters from glass to glass by 0.6 to 1.2 V, depending on the layer, so only the mean of many is a prediction. A state's shares are as the DFT code divides it among the atoms, and another division would give other shares.", "zero_of_the_shifts": "The blank only adds HfO₂ to HfO₂, which should shift nothing, yet its vacuum step lies 0.26 ± 0.05 V from that of the stack with no layer, for an unknown cause. So the zero of these shifts is unsure by about that much, and those from the blank were mostly more negative than the measured ones. This layer's mean shift is negative from the blank and positive from the stack with no layer, so the calculation doesn't show which way it moves a threshold.", "threshold_shift_of_all_cells_V": {"mean": -0.048, "standard_error": 0.059, "cells": 126, "mean_from_the_stack_with_no_layer": 0.223}, "r2SCAN": {"vacuum_step_hafnia_less_silica_eV": -2.423, "slab_gap_eV": 3.626, "highest_filled_state_shares": {"Si": 0.03, "O": 0.96, "Hf": 0.0, "In": 0.01, "Ti": 0.0}, "lowest_empty_state_shares": {"Si": 0.01, "O": 0.19, "Hf": 0.02, "In": 0.0, "Ti": 0.78}, "threshold_shift_V": 0.49, "largest_force_left_eV_per_angstrom": 0.086, "dopants": {"In": {"effective_coordination_number": 4.33, "oxygen_bond_angstrom": 2.085, "share_of_its_oxygens_on_Si": 0.28, "share_of_its_oxygens_on_Hf": 0.56}, "Ti": {"effective_coordination_number": 4.21, "oxygen_bond_angstrom": 1.86, "share_of_its_oxygens_on_Si": 0.41, "share_of_its_oxygens_on_Hf": 0.47}}, "Si_O_Si_bridges": 43, "oxygens_on_one_Si": 11, "O_O_bonds": 0}, "structure_from_the_learned_potentials": {"cell_angstrom": [10.5, 10.5, 29.0], "elements": "Si O O O O Si Si O O O Si O Si O O Si Si O Si Si O O O O O O O Si O O Si O O O O O O O Si O Si Si O O Si O Si O O O O Si O O O O Si O O O Si O O Si O O Si O O Si Si Si O Hf Hf O O O O O O O O Hf O Hf O O O O O Hf O Hf O Hf O O O O O Hf Hf O O Hf Hf O O O O O Hf Hf O O O O Hf Hf O O O O Hf Hf O O O O Hf Hf O O Hf Hf O Hf Hf O O O Hf O O O In In O Ti O Ti O O O Ti O O O O In O In O O Ti", "tags": "0000010110110111001010101011001011000011011001010110110111100001101001002212221211111122212121211221211122121112221111221221121112222221122122111111111111111111111111", "positions_angstrom": [[2.89, 8.423, 5.836], [7.888, 6.806, 6.184], [8.286, 2.009, 7.162], [9.665, 8.575, 5.688], [4.387, 8.602, 5.26], [8.939, 2.665, 11.537], [6.776, 9.222, 8.717], [4.186, 3.65, 9.686], [8.461, 1.471, 16.06], [8.072, 8.752, 7.853], [1.536, 9.036, 11.19], [9.887, 5.881, 10.871], [1.938, 3.24, 6.903], [7.057, 0.037, 9.599], [9.439, 6.916, 13.82], [8.712, 5.22, 9.946], [1.843, 8.073, 8.377], [3.144, 2.26, 6.423], [10.07, 6.807, 12.214], [1.388, 6.0, 6.377], [5.853, 2.068, 10.631], [4.971, 0.527, 5.67], [0.719, 5.622, 13.026], [1.742, 9.541, 5.478], [8.658, 3.629, 10.235], [8.966, 5.626, 8.372], [7.3, 5.822, 10.503], [6.271, 5.587, 15.866], [0.643, 9.047, 7.836], [0.4, 2.81, 6.598], [0.627, 1.224, 10.114], [2.182, 4.626, 6.14], [6.173, 7.463, 12.484], [8.774, 3.502, 12.885], [7.006, 9.18, 5.425], [5.868, 2.868, 6.115], [1.496, 6.551, 7.909], [10.315, 5.756, 6.08], [3.5, 6.505, 14.652], [6.422, 8.116, 9.855], [8.16, 8.385, 6.259], [6.672, 0.732, 11.033], [8.052, 1.307, 11.644], [10.125, 0.452, 6.208], [8.85, 5.644, 6.748], [2.178, 1.782, 10.204], [0.329, 9.528, 6.298], [2.124, 8.166, 9.931], [4.987, 1.571, 8.174], [10.438, 2.139, 11.248], [3.258, 5.679, 13.267], [9.874, 1.693, 7.18], [0.592, 10.183, 10.548], [5.869, 10.327, 12.06], [2.157, 7.042, 5.4], [8.49, 7.739, 11.832], [7.046, 7.299, 11.1], [2.168, 4.381, 11.094], [0.612, 8.024, 12.046], [5.635, 9.435, 7.59], [4.702, 1.822, 6.582], [6.578, 3.609, 8.476], [3.113, 8.473, 7.453], [2.062, 4.715, 12.678], [2.713, 9.676, 12.019], [1.97, 3.516, 8.488], [2.625, 3.336, 9.937], [10.328, 1.296, 8.664], [8.047, 4.34, 6.284], [5.431, 2.733, 9.247], [7.188, 3.207, 7.006], [5.518, 9.542, 5.977], [3.524, 2.129, 21.912], [0.023, 0.659, 23.305], [1.795, 7.372, 17.51], [7.019, 2.128, 21.917], [5.268, 4.616, 23.682], [5.274, 7.057, 23.733], [5.258, 3.542, 20.063], [5.275, 9.866, 23.678], [3.526, 0.748, 17.7], [8.95, 9.17, 16.536], [0.027, 0.826, 17.9], [3.482, 10.04, 19.587], [5.329, 9.759, 16.097], [3.59, 4.763, 19.576], [0.02, 4.656, 21.725], [0.018, 7.38, 21.92], [0.029, 9.908, 21.721], [8.712, 5.931, 19.114], [1.776, 9.863, 23.676], [5.187, 7.369, 18.417], [3.521, 4.657, 21.726], [7.006, 4.751, 19.499], [0.021, 2.131, 21.919], [10.433, 4.746, 19.611], [1.846, 0.853, 19.683], [3.522, 7.378, 21.922], [8.769, 4.616, 23.68], [0.244, 8.62, 18.3], [7.026, 7.376, 21.914], [7.274, 10.165, 16.179], [8.975, 7.711, 18.069], [3.489, 6.223, 18.153], [1.776, 1.804, 23.728], [3.524, 0.658, 23.303], [8.733, 2.072, 18.284], [8.768, 7.06, 23.74], [5.264, 8.67, 20.035], [0.445, 0.823, 14.278], [8.694, 3.488, 20.065], [3.528, 9.902, 21.722], [7.022, 5.91, 23.309], [8.77, 3.246, 22.207], [8.777, 8.7, 19.966], [7.093, 6.824, 15.175], [3.826, 8.081, 14.493], [10.436, 3.345, 18.152], [7.02, 0.661, 23.308], [8.771, 8.496, 22.205], [6.401, 5.893, 17.507], [1.769, 4.612, 23.681], [8.776, 9.869, 23.673], [6.785, 4.152, 15.424], [1.752, 2.263, 18.183], [1.771, 8.494, 22.204], [1.115, 6.141, 18.981], [5.228, 0.645, 19.839], [1.856, 8.851, 20.152], [5.269, 1.809, 23.735], [5.271, 3.248, 22.207], [5.274, 8.494, 22.206], [1.765, 7.055, 23.734], [7.022, 9.906, 21.724], [0.017, 5.908, 23.31], [6.993, 10.01, 19.621], [1.776, 3.66, 20.01], [1.772, 3.246, 22.205], [3.519, 5.908, 23.312], [6.965, 0.741, 17.947], [8.77, 1.809, 23.734], [7.023, 4.654, 21.726], [0.152, 10.084, 19.646], [8.764, 0.727, 19.764], [10.049, 4.402, 15.398], [2.09, 6.379, 15.579], [8.473, 3.167, 14.828], [5.249, 2.124, 18.372], [3.535, 3.35, 18.137], [0.148, 5.953, 15.044], [2.064, 3.313, 13.49], [1.953, 1.752, 14.463], [7.046, 3.28, 18.126], [3.592, 8.678, 17.961], [6.987, 8.571, 18.03], [7.623, 7.793, 13.713], [4.688, 5.807, 15.519], [10.304, 6.806, 16.666], [7.474, 9.455, 14.273], [3.402, 0.481, 14.619], [0.079, 10.353, 16.022], [5.373, 6.01, 19.862], [4.387, 9.453, 13.071], [1.784, 2.171, 16.183], [1.819, 9.2, 16.273], [3.548, 10.03, 16.243]]}, "structure_after_r2SCAN": {"cell_angstrom": [10.5, 10.5, 29.0], "elements": "Si O O O O Si Si O O O Si O Si O O Si Si O Si Si O O O O O O O Si O O Si O O O O O O O Si O Si Si O O Si O Si O O O O Si O O O O Si O O O Si O O Si O O Si O O Si Si Si O Hf Hf O O O O O O O O Hf O Hf O O O O O Hf O Hf O Hf O O O O O Hf Hf O O Hf Hf O O O O O Hf Hf O O O O Hf Hf O O O O Hf Hf O O O O Hf Hf O O Hf Hf O Hf Hf O O O Hf O O O In In O Ti O Ti O O O Ti O O O O In O In O O Ti", "tags": "0000010110110111001010101011001011000011011001010110110111100001101001002212221211111122212121211221211122121112221111221221121112222221122122111111111111111111111111", "positions_angstrom": [[2.89, 8.423, 5.836], [7.888, 6.806, 6.184], [8.286, 2.009, 7.162], [9.665, 8.575, 5.688], [4.387, 8.602, 5.26], [8.988, 2.644, 11.446], [6.776, 9.222, 8.717], [4.213, 3.628, 9.695], [8.562, 1.364, 15.849], [8.072, 8.752, 7.853], [1.533, 9.005, 11.172], [9.896, 5.788, 10.827], [1.938, 3.24, 6.903], [7.087, 0.022, 9.597], [9.444, 6.783, 13.712], [8.706, 5.158, 9.905], [1.843, 8.073, 8.377], [3.144, 2.26, 6.423], [10.092, 6.739, 12.13], [1.388, 6.0, 6.377], [5.918, 2.076, 10.627], [4.971, 0.527, 5.67], [0.786, 5.58, 12.933], [1.742, 9.541, 5.478], [8.688, 3.559, 10.123], [8.966, 5.626, 8.372], [7.286, 5.741, 10.474], [6.336, 5.477, 15.682], [0.643, 9.047, 7.836], [0.4, 2.81, 6.598], [0.662, 1.203, 10.082], [2.182, 4.626, 6.14], [6.171, 7.436, 12.41], [8.805, 3.554, 12.742], [7.006, 9.18, 5.425], [5.868, 2.868, 6.115], [1.496, 6.551, 7.909], [10.315, 5.756, 6.08], [3.561, 6.428, 14.533], [6.409, 8.081, 9.815], [8.16, 8.385, 6.259], [6.727, 0.733, 11.019], [8.118, 1.283, 11.63], [10.125, 0.452, 6.208], [8.85, 5.644, 6.748], [2.225, 1.737, 10.166], [0.329, 9.528, 6.298], [2.132, 8.135, 9.93], [4.987, 1.571, 8.174], [10.5, 2.137, 11.219], [3.333, 5.652, 13.125], [9.874, 1.693, 7.18], [0.609, 10.167, 10.536], [5.914, 10.339, 12.043], [2.157, 7.042, 5.4], [8.495, 7.658, 11.73], [7.037, 7.234, 11.022], [2.168, 4.372, 11.005], [0.586, 7.997, 12.011], [5.635, 9.435, 7.59], [4.702, 1.822, 6.582], [6.578, 3.609, 8.476], [3.113, 8.473, 7.453], [2.126, 4.683, 12.577], [2.713, 9.616, 12.02], [1.97, 3.516, 8.488], [2.655, 3.295, 9.901], [10.328, 1.296, 8.664], [8.047, 4.34, 6.284], [5.454, 2.718, 9.244], [7.188, 3.207, 7.006], [5.518, 9.542, 5.977], [3.623, 1.997, 21.657], [0.122, 0.527, 23.05], [1.883, 7.289, 17.337], [7.119, 1.997, 21.661], [5.368, 4.484, 23.427], [5.374, 6.926, 23.478], [5.355, 3.391, 19.806], [5.375, 9.734, 23.423], [3.608, 0.624, 17.461], [9.051, 9.072, 16.347], [0.132, 0.694, 17.66], [3.587, 9.917, 19.33], [5.441, 9.744, 15.821], [3.683, 4.626, 19.332], [0.12, 4.525, 21.47], [0.117, 7.248, 21.664], [0.128, 9.776, 21.466], [8.802, 5.786, 18.88], [1.875, 9.731, 23.421], [5.284, 7.225, 18.204], [3.62, 4.526, 21.471], [7.1, 4.614, 19.239], [0.121, 2.0, 21.664], [10.521, 4.612, 19.361], [1.946, 0.719, 19.448], [3.621, 7.246, 21.667], [8.869, 4.484, 23.425], [0.303, 8.472, 18.113], [7.125, 7.244, 21.658], [7.385, 10.066, 15.952], [9.037, 7.581, 17.845], [3.562, 6.122, 17.976], [1.875, 1.673, 23.473], [3.624, 0.527, 23.048], [8.844, 1.944, 18.058], [8.867, 6.929, 23.484], [5.357, 8.535, 19.798], [0.523, 0.736, 14.028], [8.787, 3.343, 19.815], [3.627, 9.771, 21.466], [7.121, 5.778, 23.054], [8.869, 3.114, 21.952], [8.84, 8.56, 19.736], [7.125, 6.774, 15.073], [3.882, 8.012, 14.426], [10.542, 3.212, 17.916], [7.12, 0.529, 23.052], [8.87, 8.364, 21.949], [6.488, 5.722, 17.324], [1.868, 4.481, 23.426], [8.875, 9.737, 23.417], [6.831, 4.064, 15.178], [1.853, 2.135, 17.947], [1.87, 8.362, 21.949], [1.188, 6.01, 18.762], [5.322, 0.517, 19.592], [1.982, 8.7, 19.878], [5.369, 1.678, 23.48], [5.37, 3.117, 21.952], [5.374, 8.362, 21.95], [1.865, 6.923, 23.479], [7.122, 9.774, 21.469], [0.116, 5.777, 23.055], [7.085, 9.875, 19.378], [1.878, 3.521, 19.763], [1.872, 3.115, 21.95], [3.618, 5.776, 23.057], [7.071, 0.62, 17.733], [8.869, 1.677, 23.479], [7.122, 4.522, 21.47], [0.251, 9.966, 19.397], [8.869, 0.584, 19.524], [10.109, 4.272, 15.26], [2.159, 6.268, 15.441], [8.526, 3.062, 14.643], [5.347, 1.99, 18.1], [3.631, 3.233, 17.881], [0.208, 5.821, 14.9], [2.163, 3.284, 13.378], [2.027, 1.657, 14.239], [7.155, 3.148, 17.864], [3.734, 8.56, 17.693], [7.053, 8.443, 17.783], [7.679, 7.705, 13.593], [4.75, 5.716, 15.38], [10.357, 6.69, 16.483], [7.653, 9.387, 14.064], [3.452, 0.386, 14.434], [0.168, 10.242, 15.763], [5.47, 5.869, 19.647], [4.457, 9.331, 12.936], [1.844, 2.042, 15.956], [1.876, 9.093, 16.101], [3.638, 9.888, 16.0]]}, "run_times": ["melt and quench of 2 cells with the learned potential PET-MAD, 64 runs (166 atoms): 2,006 to 6,057 s each on 4 vCPUs (AMD EPYC, Intel Xeon).", "r²SCAN relaxation, 127 runs (166 atoms): 87 to 971 s each on 16 vCPUs (AMD EPYC, Intel Xeon).", "HSE06 single point, 4 runs (166 atoms): 554 to 1,938 s each on 16 vCPUs (AMD EPYC, Intel Xeon)."]}